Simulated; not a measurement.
{"formula": "Ba2Ag2Al3", "space_group": "C2/m", "property": "Bader charges", "method": {"name": "r²SCAN, with Bader's analysis of the density", "program": "our DFT code", "known_error": "In our tests on over 100 crystals, our DFT code's and VASP's mean charges of an element differed by 0.01 e in the median, and by about 0.3 e at most, in perchlorates, where our DFT code's match a calculation with all the electrons."}, "notes": ["Sites are numbered by element in the order of the structure's list, and are given only where an element's atoms differ by 0.05 e or more.", "A Bader charge is not an oxidation state: in a salt it's usually smaller, and in an alloy it also counts how the atoms share the space.", "Our own script averages the atoms' charges, and gives any maximum of the density on a bond between two like atoms of a non-metal or metalloid to those atoms.", "Electrons between the atoms, as in an electride, count as an atom's unless the density has a maximum there."], "values": {"mean_charges_e": {"Ba": 1.21, "Ag": -1.29, "Al": 0.05}, "charges_of_unlike_sites_e": {"Al1": 0.19, "Al2": -0.02}, "mean_basin_volumes_Å3": {"Ba": 31.9, "Ag": 32.9, "Al": 24.2}}, "structure": {"cell": {"a": 12.578, "b": 4.555, "c": 7.192, "beta": 101.11}, "sites": [["Ba", "4i", 0.3203, 0, 0.2713], ["Ag", "4i", 0.4217, 0, 0.8144], ["Al", "2a", 0, 0, 0], ["Al", "4i", 0.0579, 0, 0.3681]], "relaxed_in": "r²SCAN", "starting_structure": "a calculated one from the Alexandria database"}, "ground_state": {"method": "r²SCAN", "program": "our DFT code", "energy_above_hull_meV_per_atom": 59, "magnetic_order": "none"}, "run_times": {"this_property": ["Our DFT code, r²SCAN single point with Bader charges (7 atoms, 480 k-points): 9 s on 16 vCPUs (AMD EPYC)."]}}